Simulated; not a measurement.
{"formula": "GdCCl", "space_group": "C2/m", "property": "electric field gradients and quadrupole couplings", "method": {"name": "r²SCAN+rVV10", "program": "dft", "known_error": "In our tests on 74 crystals, none a known magnet or with a U, 83 quadrupole couplings lay typically 10% from the measured ones, but small ones can be far off, and in four salts with nearly degenerate d orbitals Fe's Mössbauer splittings were mostly 1.6 to 3 times too large."}, "notes": ["The gradients are for atoms at rest. Vzz is the tensor's principal value of largest size. A coupling is the size of eQVzz/h, for the isotope's tabulated quadrupole moment Q (Stone, IAEA, INDC(NDS)-0833, 2021).", "Spin–orbit coupling is left out, which can move the gradients at and beside Gd. In our tests it moved some heavy elements' by next to nothing, and Bi's in Bi₂Se₃ by over half.", "The gradient at Gd is less sure than the known error says: in our tests on three metals, Gd's was 0.4 to 1.6 times the measured one.", "The gradients are those of the magnetic state, whose order, uneven filling of the orbitals or slight distortion can give a site a gradient or an asymmetry that the structure's symmetry forbids. Where it makes a site's atoms differ, the largest is given. An NQR line leaves out the hyperfine field of that order, which would split it.", "The remaining notes are on the crystal's structure and ground state.", "Without a U, r²SCAN+rVV10 can turn an insulating oxide or halide with moments into a metal."], "caution": "Some of these results are doubtful; see the notes after them.", "values": {"sites": {"Gd": {"Vzz_1e21_V_per_m2": -12.2, "asymmetry": 0.27, "isotope": "155Gd", "quadrupole_coupling_size_MHz": 375, "highest_NQR_line_MHz": 190}, "C": {"Vzz_1e21_V_per_m2": -4.68, "asymmetry": 0.06}, "Cl": {"Vzz_1e21_V_per_m2": -1.14, "asymmetry": 0.96, "Vzz_axis": "at 70° to its shortest bond (to Gd)", "isotope": "35Cl", "quadrupole_coupling_size_MHz": 2.25, "highest_NQR_line_MHz": 1.29}}}, "structure": {"cell": {"a": 6.911, "b": 3.786, "c": 9.358, "beta": 95.22}, "sites": [["Gd", "4i", 0.1439, 0, 0.1616], ["C", "4i", 0.4265, 0, 0.041], ["Cl", "4i", 0.1772, 0, 0.6563]], "relaxed_in": "r²SCAN+rVV10", "starting_structure": "a calculated one from the Open Quantum Materials Database"}, "ground_state": {"method": "r²SCAN+rVV10", "program": "dft", "energy_above_hull_meV_per_atom": 0, "magnetic_order": "antiferromagnetic"}, "notes_on_the_results": {"notes": ["By Löwdin's projections, Cl's p orbital along the axis of Vzz holds 1.82 electrons, and the two across it 1.79 each on average. These counts move charge from anions to cations, so they compare only between sites with like neighbours, and to about 0.03 electron. In our tests an imbalance of under 0.2 electron followed the gradient poorly.", "At Gd and C, a coarser mesh of k-points may change the gradient by up to a quarter, or by 0.04 × 10²¹ V/m² where it is small.", "Where the asymmetry is near 1, Vzz's sign and axis say little.", "The remaining notes are on the crystal's structure and ground state.", "r²SCAN+rVV10 can choose the wrong magnetic order in a metal."]}, "run_times": {"this_property": ["r²SCAN+rVV10 single point with electric field gradients, 2 runs (12 atoms, spin-polarised): 56 s (405 k-points) and 90 s (864 k-points) on 16 vCPUs (Intel Xeon).", "r²SCAN+rVV10 single point (12 atoms, 392 k-points, spin-polarised): 71 s on 16 vCPUs (Intel Xeon).", "Together these used 58 vCPU-minutes."]}}